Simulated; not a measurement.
{"formula": "Ca2Pt3In5", "space_group": "Cmc2_1", "property": "Bader charges", "method": {"name": "r²SCAN, with Bader's analysis of the density", "program": "our DFT code", "known_error": "In our tests on over 100 crystals, our DFT code's and VASP's mean charges of an element differed by 0.01 e in the median, and by about 0.3 e at most, in perchlorates, where our DFT code's match a calculation with all the electrons."}, "notes": ["Sites are numbered by element in the order of the structure's list, and are given only where an element's atoms differ by 0.05 e or more.", "A Bader charge is not an oxidation state: in a salt it's usually smaller, and in an alloy it also counts how the atoms share the space.", "Our own script averages the atoms' charges, and gives any maximum of the density on a bond between two like atoms of a non-metal or metalloid to those atoms.", "Electrons between the atoms, as in an electride, count as an atom's unless the density has a maximum there.", "The values leave out spin–orbit coupling."], "values": {"mean_charges_e": {"Ca": 1.4, "Pt": -1.51, "In": 0.34}, "charges_of_unlike_sites_e": {"Pt1": -1.52, "Pt2": -1.47, "Pt3": -1.54, "In1": 0.25, "In2": 0.43, "In3": 0.22, "In4": 0.49, "In5": 0.32}, "mean_basin_volumes_Å3": {"Ca": 13.8, "Pt": 27.9, "In": 21.5}}, "structure": {"cell": {"a": 4.508, "b": 26.514, "c": 7.331}, "sites": [["Ca", "4a", 0, 0.023, 0], ["Ca", "4a", 0, 0.3246, 0.0818], ["Pt", "4a", 0, 0.1094, 0.7586], ["Pt", "4a", 0, 0.272, 0.5901], ["Pt", "4a", 0, 0.4531, 0.7861], ["In", "4a", 0, 0.0987, 0.3765], ["In", "4a", 0, 0.2067, 0.8828], ["In", "4a", 0, 0.2085, 0.2917], ["In", "4a", 0, 0.3757, 0.5231], ["In", "4a", 0, 0.4482, 0.1705]], "relaxed_in": "r²SCAN", "starting_structure": "a calculated one from the Alexandria database"}, "ground_state": {"method": "r²SCAN", "program": "our DFT code", "energy_above_hull_meV_per_atom": 21, "magnetic_order": "none"}, "run_times": {"this_property": ["Our DFT code, r²SCAN single point with Bader charges (20 atoms, 288 k-points): 38 s on 16 vCPUs (AMD EPYC)."]}}